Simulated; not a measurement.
{"formula": "CeO2", "space_group": "Fm-3m", "property": "relaxed structure and ground state", "method": {"name": "PBE+D3", "program": "dft", "in_general": "The crystal is relaxed with density functional theory in a plane-wave PAW code, using PBE+D3, with spin. That is PBE, a GGA functional, with the D3(BJ) correction for dispersion forces. DFT starts from a learned potential's guess (PET-MAD or PET-OMat) where that lies near the starting structure, and from the starting structure too where the guess goes far. A few collinear magnetic orders are tried wherever a moment survives, and the relaxation keeps the starting symmetry unless such an order lowers it. All this is at 0 K, for perfectly ordered crystals, without zero-point energy, spin–orbit coupling or a Hubbard U."}, "values": {"volume_Å3_per_atom": 13.36, "density_g_per_cm3": 7.13, "formation_energy_eV_per_atom": -3.482, "band_gap_eV": 1.94, "least_direct_gap_eV": 2.03, "magnetic_order": "none"}, "structure": {"cell": {"a": 5.433}, "sites": [["Ce", "4a", 0, 0, 0], ["O", "8c", 0.25, 0.25, 0.25]], "relaxed_in": "PBE+D3", "starting_structure": "a measured one from the Crystallography Open Database", "before_relaxation": {"space_group": "Fm-3m", "cell": {"a": 5.41}, "sites": [["Ce", "4a", 0, 0, 0], ["O", "8c", 0.25, 0.25, 0.25]]}}, "measured": ["Measured at 295 K: a = 5.410 Å (Artini et al., Inorganic Chemistry, 2015; COD 4343161). The relaxed volume is 1.3% larger."], "notes_on_the_results": {"notes": ["Relaxed CeO₂: space group Fm-3m, 3 atoms in the primitive cell, 13.36 Å³ per atom, 7.13 g/cm³", "Neighbours: Ce has 8 O at 2.35 Å [CeO₈ cube]. O has 4 Ce at 2.35 Å. The shortest Ce–Ce distance is 3.84 Å.", "Formation energy: −3.482 eV per atom, from fcc Ce (space group Fm-3m) and O₂ molecules.", "Magnetism: no moments survive from a start with parallel spins.", "Band gap (PBE+D3): 1.94 eV, indirect, from a point near k = (0.53, 0.53, 0) to L. The least direct gap is 2.03 eV, at a point near k = (0.55, 0.55, 0). Here k is in the reciprocal axes of the conventional cell."]}, "run_times": {"this_calculation": ["PBE+D3 single point, 2 runs (3 atoms): 1 s (1,024 k-points) and 6 s (6×6×6 k-mesh, spin-polarised) on 4 vCPUs (Intel Xeon).", "PBE+D3 relaxation (3 atoms, 6×6×6 k-mesh, 4 steps): 5 s on 4 vCPUs (Intel Xeon).", "PBE+D3 single point with band energies, 2 runs (3 atoms, 6×6×6 k-mesh): 1 s (bands at 69 k-points) and 1 s (bands at 22 k-points) on 4 vCPUs (Intel Xeon).", "s-dftd3, D3 dispersion energies at several volumes (3 atoms): 1 s on 4 vCPUs (AMD EPYC).", "Together these used 60 vCPU-seconds."]}}